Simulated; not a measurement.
{"formula": "La4YMg3", "space_group": "P4/mmm", "property": "magnetic ground state among collinear orders", "method": {"name": "r²SCAN", "program": "dft", "known_error": "On metals with no moment on V to Ni or in an f shell in our tests, it told rightly whether a magnet has a net moment or is an antiferromagnet in 4 of 7, gave moments to 7 of 18 that have no magnetic order, and made weak magnets' moments several times too large. Its competing phases and elements may have used any of our builds. Put on one zero, their energies agreed within 0.13 meV per atom in nine of ten, but about one magnetic run in fifty ended in another state."}, "notes": ["The moments are spins alone, and a site's is that within a sphere whose radius is about 0.4 of its atom's shortest bond.", "A label such as La1 counts that element's sites, in the structure's order.", "r²SCAN can give a metal moments that are too large, or that the real one lacks, and can choose the wrong order."], "caution": "Some of these results are doubtful; see the notes after them.", "values": {"magnetic_order": "antiferromagnetic", "kind_of_order_is_decided_in_this_method": true, "net_moment_μB_per_formula_unit": 0.0, "site_moments_μB": {"La1": [0.15, -0.15], "La2": [0.11, -0.11], "Y": [0.32, -0.32], "Mg2": [0.04, -0.04]}, "list_of_orders": [{"order": "another order (0.1 μB on La)", "energy_meV_per_magnetic_atom": -20}, {"order": "parallel spins (0.1 μB on La)", "energy_meV_per_magnetic_atom": 0}, {"order": "spins opposed in half of the Y–Y pairs at 3.96 Å (no moment on La and 0.2 μB on Y)", "energy_meV_per_magnetic_atom": 7.5}]}, "structure": {"cell": {"a": 3.938, "c": 16.907}, "sites": [["La", "2g", 0, 0, 0.1425], ["La", "2g", 0, 0, 0.3812], ["Y", "1c", 0.5, 0.5, 0], ["Mg", "1d", 0.5, 0.5, 0.5], ["Mg", "2h", 0.5, 0.5, 0.2614]], "relaxed_in": "r²SCAN", "starting_structure": "a calculated one from the Alexandria database"}, "ground_state": {"method": "r²SCAN", "program": "dft", "energy_above_hull_meV_per_atom": 22}, "notes_on_the_results": {"notes": ["By their coarse meshes of k-points, the list's energies can be several meV off.", "Spins are parallel out to 16.71 Å, and opposed in all of the Y–Y pairs at 16.91 Å and in all at 17.36 Å. The spins form alternating (001) layers, 16.9 Å apart.", "This is the lowest state found from seven collinear starts. The list's distances and energies, per Y, are from rougher runs with fewer k-points, on the structure relaxed from parallel spins. The order that ends lowest has none of Y–Y at 3.96 Å and all of La1–La1 at 11.94 Å opposed. With the two compared states relaxed and with the full k-points, this state lies 18.0 meV per Y below parallel spins. The order that is lowest in the list ends 18.0 meV per Y above this one. The list leaves out the state without moments, which lies at +12.0."]}}